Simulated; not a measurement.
{"formula": "Ge3N4", "space_group": "I-43d", "property": "Bader charges", "method": {"name": "r²SCAN, with Bader's analysis of the density", "program": "our DFT code", "known_error": "In our tests on over 100 crystals, our DFT code's and VASP's mean charges of an element differed by 0.01 e in the median, and by about 0.3 e at most, in perchlorates, where our DFT code's match a calculation with all the electrons."}, "notes": ["A Bader charge is not an oxidation state: in a salt it's usually smaller, and in an alloy it also counts how the atoms share the space.", "Our own script averages the atoms' charges, and gives any maximum of the density on a bond between two like atoms of a non-metal or metalloid to those atoms.", "The remaining notes are on the crystal's structure and ground state.", "A real form can lie above another if it is made at high pressure or temperature. DFT can also misrank two forms, as r²SCAN puts rutile above anatase, and hcp Co above bcc.", "The gap in r²SCAN is typically 20 to 30% too narrow, by our tests."], "caution": "The crystal's structure or ground state is in some doubt; see the notes after the results.", "values": {"mean_charges_e": {"Ge": 2.18, "N": -1.64}, "mean_basin_volumes_Å3": {"Ge": 8.4, "N": 13.4}}, "structure": {"cell": {"a": 6.806}, "sites": [["Ge", "12a", 0.375, 0, 0.25], ["N", "16c", 0.2227, 0.2227, 0.2227]], "relaxed_in": "r²SCAN", "starting_structure": "a calculated one from the Alexandria database"}, "ground_state": {"method": "r²SCAN", "program": "our DFT code", "energy_above_hull_meV_per_atom": 58, "magnetic_order": "none"}, "notes_on_the_results": {"notes": ["The remaining notes are on the crystal's structure and ground state.", "The crystal lies 58 meV per atom above another structure of this formula, one from the Materials Project in space group P31c."]}, "run_times": {"this_property": ["Our DFT code, r²SCAN single point with Bader charges (14 atoms, 7×7×7 k-mesh): 21 s on 4 vCPUs (AMD EPYC)."]}}